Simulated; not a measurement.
{"material": "amorphous Al₀.₉Ba₀.₁O₁.₄₅ on monolayer MoSe₂", "family": "amorphous insulators on monolayer channels", "design": {"channel": "MoSe2", "host": "Al", "guest": "Ba", "share": 0.1, "nitrogen": 0}, "what": "band alignment of amorphous Al₀.₉Ba₀.₁O₁.₄₅ and monolayer MoSe₂, as the mean of 14 stacks", "method": "A stack is periodic, with one perfect trigonal prismatic sheet of 12 formula units between the two faces of a film of the insulator. The film was melted and quenched alone by the learned potential PET-MAD, with every mass set to 25 u, and four hydrogens on each face, which extra anions balance (two H₂O in an oxide). Restraints kept it within 21 Å, the anions apart, and each hydrogen on an anion near its face. That potential, with D3's dispersion, laid the sheet on the film and set the stack's height. Then r²SCAN+rVV10 relaxed its atoms for up to about eight steps at Γ, and r²SCAN at one other k-point lined up the sheet and the film's middle by the potentials at their atoms. The insulator's edges are medians over 6 cells of the glass alone, which PET-MAD quenched and r²SCAN relaxed. They are from PBE0 with 1/ε∞ of exact exchange, in one snapshot of PET-MAD's zero-point and 300 K vibrations. The sheet is cut from the 2H crystal, as r²SCAN+rVV10 relaxes that. Its edges are the free sheet's in HSE06, each moved as spin–orbit coupling moves r²SCAN's. The code is our DFT code, but for the crystal, the spin–orbit shifts and the glass's ε∞, which are VASP's. VASP is version 6.6.1, in our patched build r9 for the channel, and our patched build r10 for the permittivity. Stacks and cells of the glass are tested by their structures, with limits of our own, and those that fail are left out of the means. A stack fails if its film flew apart in the melt, if its film is polarised, if it holds a molecule of N₂, or if it partly crystallised. A cell of the glass fails for either of the last two reasons, and also counts as partly crystallised if neighbouring cations' bond-order vectors q₆ overlap by over 0.5 on average. One with a bond between two anions is also run in r²SCAN on 2×2×2 k-points, and fails unless it has a gap of at least 0.5 eV there. Any that fail several tests are counted under only one. The method's own check against measurements was made without these tests. A film counts as polarised if its ions' formal charges, such as −2 for O, add up to a dipole of over 15 e Å, or if its potential varies by over 1 eV with depth. That potential is r²SCAN's at the atoms, less the bulk glass's, averaged over each of six layers 3 Å deep, and without the part that the two surfaces share in the median of this design's films. PET-MAD gives forces in two ways, as the gradient of its energy and by a quicker direct prediction, which needn't agree with it. The glass alone was quenched with the gradient. The stacks, and the glasses in the method's own check against measurements, were quenched with the direct forces. The optical permittivity is from r²SCAN in VASP.", "check_against_measurements": {"summary": "This method failed its check, against 20 barriers for holes by photoemission on MoS₂ and WS₂ of one or more layers. A change of insulator was 1.31 eV off (root mean square), where 0.5 was allowed and predicting no change gives 1.28. The values were 1.0 eV off, and the worst, one each of TiO₂ and ZnO, 2.5 eV. Three changes of channel on silica were 0.95 eV off, against 0.57. Six conduction edges by internal photoemission were from 0.4 eV too low to 1.4 eV too high. These figures are from before hydrogen was tethered to the anions in the melt. The channel's gap, which the barrier for electrons subtracts, is unchecked, as are the density, the permittivity and the bonds.", "properties": {}}, "caveats": ["A stack has a gap if r²SCAN gives it over 0.3 eV at its one k-point. The others are averaged in, and the mean is unsound if they are the majority.", "By our own rule, a cell is partly crystallised if its cations' strongest Bragg peak is over half a perfect crystal's. Glassy ones have 0.15 to 0.4 of it, and some lie between.", "The hybrid's gaps of these glasses can miss those of real films by about 2 eV either way. Silica's is 9.9 eV against a measured 8.9 (Afanas'ev and Stesmans, 2000).", "The quick quench leaves defects in some films, such as molecules of water, or silicon with under four anions."], "caution": "Some of these results are doubtful; see the notes after them.", "percent_of_stacks_with_a_gap": 100.0, "channel_gap_ev": 1.799, "values": {"electron_barrier_ev": 2.257, "hole_barrier_ev": 3.058, "insulator_gap_ev": 7.114, "density_g_cm3": 3.14, "optical_permittivity": 2.626}, "standard_errors_of_sampling": {"electron_barrier_ev": 0.098, "hole_barrier_ev": 0.126, "insulator_gap_ev": 0.093, "density_g_cm3": 0.05, "optical_permittivity": 0.026}, "standard_deviation_between_stacks_ev": 0.356, "with_the_glass_edges_from": {"r2scan": {"electron_barrier_ev": 1.387, "hole_barrier_ev": 1.057}, "hse06": {"electron_barrier_ev": 1.599, "hole_barrier_ev": 1.888}, "dielectric_dependent_pbe0_at_rest": {"electron_barrier_ev": 2.339, "hole_barrier_ev": 3.194}}, "tests_of_the_structures": {"stacks": {"calculated": 16, "passed": 14, "polarised": 2}, "cells_of_the_glass": {"calculated": 6, "passed": 6}}, "estimate_for_four_sheets": {"how": "No such stack was calculated. Four free sheets' edges are placed by the potentials at their outermost sheet's atoms, in the monolayer's line-up. They are from a 6×6 k-mesh, which can widen the gap by about 0.1 eV.", "electron_barrier_ev": 2.296, "hole_barrier_ev": 3.279, "channel_gap_ev": 1.539}, "definitions": "The barrier for holes is the channel's valence edge less the insulator's, and that for electrons is the insulator's conduction edge less the channel's. By our own rule, the glass's valence edge passes over one filled level for every 20 anions, which in oxides usually puts it 0.2 to 0.7 eV under the highest, and with nitrogen can put it further. Its conduction edge passes over up to as many empty levels that are spread over fewer than ten atoms.", "notes_on_the_results": {"caveats": ["The barriers rest on the dipoles of the film's faces, which the potential and the assumed amount of hydrogen set, and the standard errors leave that out. The potential feels no long-range field, and nothing keeps a film unpolarised. So a stack's barriers are for the film's middle, between faces whose own can differ by up to 1 eV in the stacks that count. An insulator that is grown on a sheet may meet it quite differently, and its screening of the sheet's gap isn't included."]}, "run_times": ["r²SCAN and HSE06 on the channel in our DFT code, 2 runs (3 to 12 atoms): 10 to 58 s each on 16 vCPUs (AMD EPYC).", "melt and quench of the film with PET-MAD, 16 runs (154 atoms): 941 to 3,355 s each on 4 vCPUs (AMD EPYC, Intel Xeon).", "relaxation of the sheet on the film with PET-MAD and D3, 16 runs (190 atoms): 416 to 954 s each on 4 vCPUs (AMD EPYC, Intel Xeon).", "r²SCAN+rVV10 relaxation of the stack in our DFT code, 16 runs (190 atoms): 68 to 245 s each on 16 vCPUs (AMD EPYC, Intel Xeon).", "melt, quench and vibrations of the glass with PET-MAD, on its energy's gradient, 6 runs (120 atoms): 2,258 to 3,999 s each on 4 vCPUs (AMD EPYC, Intel Xeon).", "r²SCAN relaxation of the glass in our DFT code, 6 runs (120 atoms): 71 to 182 s each on 16 vCPUs (AMD EPYC, Intel Xeon).", "levels of the glass in our DFT code, once with HSE06 and twice with dielectric-dependent PBE0, 6 runs (120 atoms): 143 to 210 s each on 16 vCPUs (AMD EPYC)."]}